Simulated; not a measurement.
{"formula": "Hf5Te4", "space_group": "I4/m", "property": "core-level shift in X-ray photoemission", "of": {"line": "Te 3d", "reference": "NiTe₂, in space group 164"}, "method": {"name": "r²SCAN without spin–orbit coupling, with a core electron lifted to the Fermi level on one atom in a supercell of 27 atoms, and the valence electrons relaxed (ΔSCF). Our own script subtracts the reference crystal's result", "program": "VASP 6.6.1", "known_error": "In our tests on 43 lines of metals it missed the measured shifts by 0.3 eV on average, and Pd's and Pt's in intermetallics were about 0.6 too high."}, "notes": ["A positive shift is a higher binding energy than the reference's. The initial-state part is from the level's depth in the ground state, and the screening part is positive where the hole is screened less well than in the reference. Satellites, vibrations and surfaces are left out.", "The level's depth is from the crystal's own cell, and the screening part from two runs of the supercell with the same settings, with the hole and without. There the hole's atom is a species of its own, and the others may have softer PAW files.", "The reference was calculated at its measured structure."], "structure": {"cell": {"a": 10.713, "c": 3.798}, "sites": [["Hf", "2a", 0, 0, 0], ["Hf", "8h", 0.3105, 0.3689, 0], ["Te", "8h", 0.0523, 0.2836, 0]], "relaxed_in": "r²SCAN", "starting_structure": "a calculated one from the Materials Project"}, "values": {"binding_energy_from_the_fermi_level_eV": 573.27, "binding_energy_shift_eV": 0.65, "initial_state_part_eV": 0.04, "screening_part_eV": 0.61, "counted_from": "the Fermi level", "reference_counted_from": "the Fermi level"}, "ground_state": {"method": "r²SCAN", "program": "our DFT code", "energy_above_hull_meV_per_atom": 27, "magnetic_order": "none"}, "run_times": {"this_property": ["VASP, r²SCAN ground state with its core levels, 2 runs: 87 s (3 atoms, 3,757 k-points) and 2.9 min (9 atoms, 648 k-points) on 16 vCPUs (AMD EPYC).", "VASP, r²SCAN ΔSCF core-level binding energy from a ground state and a core-hole run, 2 runs: 2.4 min (27 atoms, 32 k-points) and 10 min (54 atoms, 25 k-points) on 16 vCPUs.", "Together these used 4.5 vCPU-hours.", "Its runs, timed or not, include those on its reference."]}}